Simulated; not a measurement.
{"formula": "Cu2MgSi4O12", "space_group": "P-1", "property": "Bader charges", "method": {"name": "r²SCAN, with Bader's analysis of the density", "program": "our DFT code", "known_error": "In our tests on over 100 crystals, our DFT code's and VASP's mean charges of an element differed by 0.01 e in the median, and by about 0.3 e at most, in perchlorates, where our DFT code's match a calculation with all the electrons."}, "notes": ["Sites are numbered by element in the order of the structure's list, and are given only where an element's atoms differ by 0.05 e or more.", "A Bader charge is not an oxidation state: in a salt it's usually smaller, and in an alloy it also counts how the atoms share the space.", "Our own script averages the atoms' charges, and gives any maximum of the density on a bond between two like atoms of a non-metal or metalloid to those atoms.", "The remaining notes are on the crystal's structure and ground state.", "In our tests on oxides and fluorides of Cu or Ag that is beyond divalent, the gap in r²SCAN was typically 45 to 65% narrower than HSE06's, which may itself be too wide."], "structure": {"cell": {"a": 5.253, "b": 5.651, "c": 7.138, "alpha": 83.54, "beta": 81.29, "gamma": 84.2}, "sites": [["Cu", "2i", 0.4899, 0.1773, 0.8139], ["Mg", "1a", 0, 0, 0], ["Si", "2i", 0.2277, 0.4121, 0.1978], ["Si", "2i", 0.2939, 0.7911, 0.6174], ["O", "2i", 0.0576, 0.6212, 0.6873], ["O", "2i", 0.2366, 0.0127, 0.7515], ["O", "2i", 0.2513, 0.686, 0.0989], ["O", "2i", 0.2675, 0.2188, 0.0387], ["O", "2i", 0.2987, 0.8943, 0.3977], ["O", "2i", 0.4453, 0.3728, 0.3394]], "relaxed_in": "r²SCAN", "starting_structure": "a calculated one from the Materials Project"}, "values": {"mean_charges_e": {"Cu": 1.39, "Mg": 1.77, "Si": 3.34, "O": -1.49}, "charges_of_unlike_sites_e": {"O1": -1.66, "O2": -1.4, "O3": -1.4, "O4": -1.46, "O5": -1.35, "O6": -1.69}, "mean_basin_volumes_Å3": {"Cu": 9.0, "Mg": 4.7, "Si": 2.7, "O": 14.5}}, "ground_state": {"method": "r²SCAN", "program": "our DFT code", "energy_above_hull_meV_per_atom": 65, "magnetic_order": "none"}, "run_times": {"this_property": ["Our DFT code, r²SCAN single point with Bader charges (19 atoms, 196 k-points): 20 s on 16 vCPUs (AMD EPYC)."]}}